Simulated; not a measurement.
{"material": "amorphous Ga₀.₆Zr₀.₄O₁.₂₄N₀.₃₁ on Si", "family": "amorphous insulators on silicon, germanium and other cubic channels", "design": {"channel": "Si", "host": "Ga", "guest": "Zr", "share": 0.4, "nitrogen": 0.2}, "what": "one periodic stack of amorphous Ga₀.₆Zr₀.₄O₁.₂₄N₀.₃₁ and Si(001), with two interfaces", "formula": "Ga30Zr20N18O74Si88", "method": "A stack is periodic, with two abrupt interfaces on Si(001), and has no native oxide, interlayer, hydrogen or fixed charge. The insulator has just enough extra anions to take the electrons of the faces' cut bonds. The insulator was melted and quenched between the faces by the learned potential PET-MAD, with every mass set to 25 u, under restraints that keep the channel whole, its back bonds free of anions, the anions apart and the film unpolarised. Then r²SCAN relaxed it for up to about eight steps at one k-point, with the channel's inner planes held, and lined up the two sides by the potentials at their atoms. The insulator's edges are medians over 6 cells of the glass alone, which PET-MAD quenched and r²SCAN relaxed. They are from PBE0 with 1/ε∞ of exact exchange, in one snapshot of PET-MAD's zero-point and 300 K vibrations. The channel's edges are HSE06's at r²SCAN's lattice, with the valence edge raised as spin–orbit coupling raises r²SCAN's. The code is our DFT code, but for the channel's lattice and spin–orbit shift and the glass's ε∞, which are VASP's.", "check_against_measurements": {"summary": "This method failed its check, against internal photoemission from one group on 12 channels and photoemission from seven groups on silicon. Between channels, a change in the insulator's conduction edge over the channel's valence edge was 0.68 eV off (root mean square), where 0.5 was allowed and predicting no change gives 0.70. A change of insulator was 0.69 eV off for electrons, against 0.64, and 0.87 for holes, against 0.92. Without silica, both were about twice as far off as predicting no change. Against internal photoemission, the conduction edges of insulators other than silica lay 0.5 eV too low on silicon, on average, and 0.5 eV too high on germanium. Barriers for holes were 0.7 eV too high on average, and Al₂O₃'s and HfO₂'s on silicon 0.9 to 2.3 eV too high. Nine of the alloy channels weren't compared, SiGe among them. The channel's gap, which the barrier for electrons subtracts, is unchecked, as are the density, the permittivity and the bonds.", "properties": {}}, "caveats": ["The potential feels no long-range field, and it sets where the ions near the interface end up, and so the interface's dipole. Melting eight pairs again in r²SCAN moved their mean barriers by up to 0.7 eV, and the standard errors leave that out.", "A stack has a gap if r²SCAN gives it over 0.3 eV at its one k-point. The others are averaged in, and the mean is unsound if they are the majority.", "By our own rule, a cell is partly crystallised if its cations' strongest Bragg peak is over half a perfect crystal's. Glassy ones have 0.15 to 0.4 of it, and some lie between.", "The hybrid's gaps of these glasses can miss those of real films by about 2 eV either way. Silica's is 9.9 eV against a measured 8.9 (Afanas'ev and Stesmans, 2000)."], "this_stack": {"electron_barrier_ev": -0.001, "hole_barrier_ev": 3.272, "r2scan_gap_at_one_k_point_ev": 0.745}, "mean_of_all_stacks": {"electron_barrier_ev": 0.492, "hole_barrier_ev": 2.775, "percent_with_a_gap": 60.0}, "partly_crystallised": false, "strongest_bragg_peak_of_the_cations": 0.163, "mean_atom_of_the_channel_faces": {"bonds_to_insulator_anions": 2.0, "bonds_to_insulator_cations": 0.062, "bonds_along_the_face": 0.0, "share_with_under_four_bonds": 0.0}, "largest_force_left_ev_angstrom": 0.078, "quench_ps": 14.1, "structure_from_learned_potential": {"lattice_angstrom": [[10.88, 0.0, 0.0], [0.0, 10.88, 0.0], [0.0, 0.0, 31.632]], "sites_fractional": [["Si", 0.973, 0.9765, 0.4317], ["Si", 0.2787, 0.2737, 0.4323], ["Si", 0.9906, 0.4713, 0.4354], ["Si", 0.2603, 0.7635, 0.4318], ["Si", 0.4743, 0.966, 0.4294], ["Si", 0.769, 0.278, 0.4317], ["Si", 0.4842, 0.4815, 0.425], ["Si", 0.7623, 0.7714, 0.4363], ["Si", 0.1271, 0.3701, 0.3887], ["Si", 0.3748, 0.1217, 0.3891], ["Si", 0.1208, 0.8742, 0.3888], ["Si", 0.3675, 0.6237, 0.3865], ["Si", 0.6294, 0.3751, 0.3851], ["Si", 0.8695, 0.1242, 0.3899], ["Si", 0.6224, 0.8665, 0.3874], ["Si", 0.8766, 0.6221, 0.3943], ["Si", 0.9992, 0.2459, 0.3456], ["Si", 0.2468, 0.0003, 0.3453], ["Si", 0.9971, 0.7462, 0.3464], ["Si", 0.2453, 0.4979, 0.344], ["Si", 0.5007, 0.2462, 0.3446], ["Si", 0.7464, 0.9991, 0.3453], ["Si", 0.4978, 0.7448, 0.3438], ["Si", 0.7539, 0.5054, 0.3452], ["Si", 0.125, 0.125, 0.301], ["Si", 0.375, 0.375, 0.301], ["Si", 0.125, 0.625, 0.301], ["Si", 0.375, 0.875, 0.301], ["Si", 0.625, 0.125, 0.301], ["Si", 0.875, 0.375, 0.301], ["Si", 0.625, 0.625, 0.301], ["Si", 0.875, 0.875, 0.301], ["Si", 0.0, 0.0, 0.258], ["Si", 0.25, 0.25, 0.258], ["Si", 0.0, 0.5, 0.258], ["Si", 0.25, 0.75, 0.258], ["Si", 0.5, 0.0, 0.258], ["Si", 0.75, 0.25, 0.258], ["Si", 0.5, 0.5, 0.258], ["Si", 0.75, 0.75, 0.258], ["Si", 0.125, 0.375, 0.215], ["Si", 0.375, 0.125, 0.215], ["Si", 0.125, 0.875, 0.215], ["Si", 0.375, 0.625, 0.215], ["Si", 0.625, 0.375, 0.215], ["Si", 0.875, 0.125, 0.215], ["Si", 0.625, 0.875, 0.215], ["Si", 0.875, 0.625, 0.215], ["Si", 0.0, 0.25, 0.172], ["Si", 0.25, 0.0, 0.172], ["Si", 0.0, 0.75, 0.172], ["Si", 0.25, 0.5, 0.172], ["Si", 0.5, 0.25, 0.172], ["Si", 0.75, 0.0, 0.172], ["Si", 0.5, 0.75, 0.172], ["Si", 0.75, 0.5, 0.172], ["Si", 0.125, 0.125, 0.129], ["Si", 0.375, 0.375, 0.129], ["Si", 0.125, 0.625, 0.129], ["Si", 0.375, 0.875, 0.129], ["Si", 0.625, 0.125, 0.129], ["Si", 0.875, 0.375, 0.129], ["Si", 0.625, 0.625, 0.129], ["Si", 0.875, 0.875, 0.129], ["Si", 0.9999, 0.0044, 0.0858], ["Si", 0.2476, 0.2502, 0.0851], ["Si", 0.0014, 0.5004, 0.0838], ["Si", 0.2425, 0.7546, 0.0869], ["Si", 0.5033, 0.0026, 0.0843], ["Si", 0.751, 0.2464, 0.0863], ["Si", 0.4934, 0.5118, 0.0866], ["Si", 0.7477, 0.7485, 0.0842], ["Si", 0.1215, 0.3677, 0.0395], ["Si", 0.3789, 0.1327, 0.0416], ["Si", 0.1253, 0.8816, 0.043], ["Si", 0.3621, 0.636, 0.0424], ["Si", 0.6306, 0.3881, 0.0492], ["Si", 0.8737, 0.1212, 0.0411], ["Si", 0.6249, 0.8754, 0.0398], ["Si", 0.8773, 0.6284, 0.0402], ["Si", 0.9721, 0.2637, 0.9948], ["Si", 0.2714, 0.9874, 0.0007], ["Si", 0.9782, 0.7828, 0.9993], ["Si", 0.2587, 0.4881, 0.9996], ["Si", 0.485, 0.2972, 0.0066], ["Si", 0.7695, 0.9808, 0.9955], ["Si", 0.4669, 0.7794, 0.9988], ["Si", 0.769, 0.478, 0.9998], ["O", 0.0077, 0.2067, 0.9487], ["Ga", 0.5509, 0.0782, 0.5848], ["Zr", 0.5842, 0.8733, 0.5234], ["N", 0.4946, 0.1015, 0.6395], ["N", 0.2408, 0.2338, 0.4828], ["Ga", 0.6068, 0.7416, 0.9156], ["Ga", 0.2601, 0.4868, 0.6096], ["Ga", 0.6461, 0.9298, 0.8569], ["O", 0.0253, 0.9327, 0.8896], ["O", 0.6455, 0.6235, 0.6501], ["N", 0.1655, 0.6557, 0.7465], ["O", 0.6715, 0.0371, 0.5464], ["N", 0.2303, 0.9391, 0.6256], ["Zr", 0.4397, 0.2714, 0.6564], ["O", 0.3906, 0.4099, 0.986], ["Zr", 0.1016, 0.0897, 0.9104], ["O", 0.5457, 0.7216, 0.7306], ["Ga", 0.0948, 0.9632, 0.6644], ["Zr", 0.8822, 0.2217, 0.6413], ["O", 0.215, 0.9633, 0.7124], ["O", 0.7591, 0.2377, 0.7815], ["N", 0.1758, 0.3494, 0.7465], ["Ga", 0.7595, 0.6648, 0.5351], ["O", 0.4833, 0.1095, 0.9025], ["Zr", 0.3357, 0.283, 0.5389], ["Ga", 0.5179, 0.5569, 0.7429], ["O", 0.0633, 0.4033, 0.8734], ["O", 0.3168, 0.196, 0.6987], ["O", 0.273, 0.1437, 0.7842], ["Ga", 0.2164, 0.5056, 0.72], ["O", 0.0226, 0.1403, 0.7575], ["N", 0.1541, 0.1204, 0.5599], ["Ga", 0.3989, 0.9631, 0.92], ["O", 0.3122, 0.2714, 0.8485], ["O", 0.0111, 0.3321, 0.609], ["Zr", 0.3508, 0.7973, 0.5893], ["O", 0.5854, 0.0805, 0.8241], ["O", 0.769, 0.5539, 0.8176], ["O", 0.9215, 0.6672, 0.5281], ["O", 0.5643, 0.4047, 0.6365], ["O", 0.4815, 0.3067, 0.7855], ["Ga", 0.5159, 0.8662, 0.7671], ["Ga", 0.0242, 0.7204, 0.72], ["Zr", 0.6605, 0.063, 0.683], ["O", 0.5195, 0.6864, 0.9609], ["O", 0.6969, 0.0739, 0.9635], ["O", 0.8134, 0.1929, 0.6987], ["O", 0.9881, 0.8394, 0.6814], ["O", 0.0431, 0.726, 0.9567], ["O", 0.9478, 0.5635, 0.7026], ["O", 0.1704, 0.511, 0.6621], ["Ga", 0.5522, 0.5543, 0.6063], ["O", 0.5722, 0.2292, 0.7056], ["O", 0.8806, 0.3713, 0.4451], ["O", 0.9619, 0.43, 0.7986], ["N", 0.6782, 0.4709, 0.7332], ["O", 0.1209, 0.9206, 0.802], ["O", 0.1999, 0.7092, 0.4742], ["O", 0.9713, 0.9468, 0.6038], ["Ga", 0.4878, 0.5705, 0.5172], ["O", 0.3918, 0.4621, 0.7188], ["Zr", 0.9927, 0.5107, 0.6355], ["O", 0.9229, 0.5996, 0.8918], ["N", 0.3854, 0.919, 0.8005], ["Ga", 0.3443, 0.283, 0.7502], ["O", 0.4562, 0.9398, 0.5669], ["O", 0.7212, 0.7996, 0.5694], ["O", 0.1755, 0.7992, 0.5561], ["N", 0.2969, 0.3138, 0.6081], ["Zr", 0.6442, 0.1851, 0.9159], ["O", 0.8298, 0.4053, 0.6489], ["O", 0.5185, 0.9645, 0.7166], ["N", 0.8693, 0.8742, 0.9737], ["O", 0.5912, 0.6039, 0.8823], ["O", 0.8677, 0.3705, 0.9856], ["Zr", 0.857, 0.5361, 0.7601], ["Zr", 0.1447, 0.326, 0.8158], ["Zr", 0.1753, 0.5449, 0.8927], ["Zr", 0.5269, 0.4736, 0.931], ["O", 0.7819, 0.2893, 0.872], ["O", 0.6322, 0.5548, 0.5537], ["Ga", 0.6906, 0.4679, 0.6728], ["Zr", 0.3683, 0.9708, 0.6699], ["O", 0.5477, 0.5455, 0.4655], ["Zr", 0.4171, 0.4276, 0.8407], ["O", 0.768, 0.983, 0.7339], ["O", 0.3633, 0.5096, 0.8979], ["N", 0.3797, 0.8953, 0.9752], ["N", 0.0636, 0.1441, 0.6621], ["Ga", 0.6111, 0.1351, 0.5012], ["O", 0.7489, 0.8038, 0.8932], ["O", 0.7437, 0.1162, 0.6259], ["O", 0.1993, 0.0571, 0.9628], ["O", 0.3892, 0.374, 0.4415], ["O", 0.0251, 0.0288, 0.4765], ["O", 0.8598, 0.018, 0.8068], ["O", 0.8899, 0.7298, 0.762], ["Ga", 0.1271, 0.9541, 0.5772], ["O", 0.6994, 0.7457, 0.4846], ["O", 0.9039, 0.6578, 0.618], ["O", 0.4573, 0.7306, 0.5338], ["Ga", 0.8548, 0.1242, 0.7497], ["Zr", 0.0957, 0.6396, 0.5228], ["O", 0.1243, 0.5449, 0.5799], ["Ga", 0.5769, 0.7687, 0.674], ["O", 0.5046, 0.5653, 0.8016], ["Ga", 0.12, 0.1348, 0.503], ["O", 0.7436, 0.0533, 0.8812], ["O", 0.5496, 0.356, 0.8841], ["Ga", 0.747, 0.1537, 0.8328], ["N", 0.2719, 0.0054, 0.8806], ["Ga", 0.6329, 0.6528, 0.8276], ["Ga", 0.2558, 0.971, 0.7676], ["O", 0.0555, 0.5058, 0.4796], ["Ga", 0.1853, 0.6421, 0.8038], ["O", 0.8695, 0.8742, 0.4461], ["Ga", 0.1316, 0.2075, 0.7131], ["O", 0.5647, 0.2942, 0.9623], ["O", 0.3879, 0.5988, 0.6042], ["N", 0.4357, 0.8136, 0.6468], ["N", 0.2422, 0.4883, 0.8229], ["O", 0.7052, 0.8781, 0.6603], ["Ga", 0.6271, 0.3089, 0.7531], ["O", 0.3691, 0.8636, 0.4433], ["O", 0.0655, 0.1685, 0.8498], ["Zr", 0.3991, 0.0973, 0.8357], ["N", 0.1603, 0.7088, 0.8581], ["Zr", 0.9273, 0.7833, 0.9115], ["Zr", 0.8824, 0.4486, 0.8597], ["Ga", 0.1898, 0.8738, 0.8558], ["O", 0.7062, 0.2447, 0.4766], ["O", 0.6956, 0.5136, 0.9568], ["Ga", 0.0259, 0.0543, 0.8101], ["N", 0.5466, 0.9982, 0.4752], ["O", 0.5177, 0.8683, 0.8914], ["O", 0.4995, 0.2029, 0.5436], ["N", 0.6526, 0.8212, 0.8073], ["Zr", 0.8422, 0.8276, 0.6193], ["Ga", 0.7958, 0.8678, 0.776], ["O", 0.1914, 0.525, 0.9561], ["O", 0.3737, 0.4551, 0.5323], ["Ga", 0.1444, 0.2176, 0.6103]]}, "structure_after_r2scan": {"lattice_angstrom": [[10.88, 0.0, 0.0], [0.0, 10.88, 0.0], [0.0, 0.0, 31.632]], "sites_fractional": [["Si", 0.9732, 0.9782, 0.4305], ["Si", 0.2789, 0.2748, 0.4304], ["Si", 0.9899, 0.4721, 0.4336], ["Si", 0.2607, 0.7648, 0.4304], ["Si", 0.4749, 0.9656, 0.4277], ["Si", 0.7695, 0.2784, 0.4303], ["Si", 0.4844, 0.482, 0.4234], ["Si", 0.7637, 0.7725, 0.434], ["Si", 0.1272, 0.3716, 0.3879], ["Si", 0.3755, 0.1224, 0.3888], ["Si", 0.1207, 0.8754, 0.3883], ["Si", 0.3674, 0.6247, 0.3861], ["Si", 0.63, 0.376, 0.3845], ["Si", 0.8698, 0.1252, 0.3892], ["Si", 0.6224, 0.867, 0.3863], ["Si", 0.8768, 0.623, 0.3937], ["Si", 0.9995, 0.2465, 0.3449], ["Si", 0.2475, 0.0005, 0.3448], ["Si", 0.9975, 0.7469, 0.3458], ["Si", 0.2462, 0.4984, 0.3434], ["Si", 0.5011, 0.2468, 0.3442], ["Si", 0.7472, 0.9993, 0.3446], ["Si", 0.4977, 0.7447, 0.3432], ["Si", 0.7546, 0.5056, 0.3446], ["Si", 0.125, 0.125, 0.301], ["Si", 0.375, 0.375, 0.301], ["Si", 0.125, 0.625, 0.301], ["Si", 0.375, 0.875, 0.301], ["Si", 0.625, 0.125, 0.301], ["Si", 0.875, 0.375, 0.301], ["Si", 0.625, 0.625, 0.301], ["Si", 0.875, 0.875, 0.301], ["Si", 0.0, 0.0, 0.258], ["Si", 0.25, 0.25, 0.258], ["Si", 0.0, 0.5, 0.258], ["Si", 0.25, 0.75, 0.258], ["Si", 0.5, 0.0, 0.258], ["Si", 0.75, 0.25, 0.258], ["Si", 0.5, 0.5, 0.258], ["Si", 0.75, 0.75, 0.258], ["Si", 0.125, 0.375, 0.215], ["Si", 0.375, 0.125, 0.215], ["Si", 0.125, 0.875, 0.215], ["Si", 0.375, 0.625, 0.215], ["Si", 0.625, 0.375, 0.215], ["Si", 0.875, 0.125, 0.215], ["Si", 0.625, 0.875, 0.215], ["Si", 0.875, 0.625, 0.215], ["Si", 0.0, 0.25, 0.172], ["Si", 0.25, 0.0, 0.172], ["Si", 0.0, 0.75, 0.172], ["Si", 0.25, 0.5, 0.172], ["Si", 0.5, 0.25, 0.172], ["Si", 0.75, 0.0, 0.172], ["Si", 0.5, 0.75, 0.172], ["Si", 0.75, 0.5, 0.172], ["Si", 0.125, 0.125, 0.129], ["Si", 0.375, 0.375, 0.129], ["Si", 0.125, 0.625, 0.129], ["Si", 0.375, 0.875, 0.129], ["Si", 0.625, 0.125, 0.129], ["Si", 0.875, 0.375, 0.129], ["Si", 0.625, 0.625, 0.129], ["Si", 0.875, 0.875, 0.129], ["Si", 0.0008, 0.0036, 0.0857], ["Si", 0.2482, 0.2494, 0.0851], ["Si", 0.0014, 0.4996, 0.0838], ["Si", 0.2435, 0.7534, 0.0868], ["Si", 0.5039, 0.001, 0.0841], ["Si", 0.7518, 0.2458, 0.0863], ["Si", 0.4948, 0.5103, 0.0866], ["Si", 0.7476, 0.7482, 0.0841], ["Si", 0.1218, 0.3668, 0.0393], ["Si", 0.3784, 0.1303, 0.0413], ["Si", 0.1263, 0.8803, 0.0426], ["Si", 0.3637, 0.6341, 0.0423], ["Si", 0.6309, 0.3865, 0.0487], ["Si", 0.8739, 0.12, 0.0408], ["Si", 0.6244, 0.8727, 0.0388], ["Si", 0.8765, 0.6269, 0.0399], ["Si", 0.9723, 0.2625, 0.9951], ["Si", 0.2723, 0.985, 0.0001], ["Si", 0.9794, 0.7803, 0.9998], ["Si", 0.2606, 0.4866, 0.0001], ["Si", 0.4857, 0.2936, 0.0068], ["Si", 0.7701, 0.979, 0.9957], ["Si", 0.4673, 0.7749, 0.9981], ["Si", 0.769, 0.4756, 0.9993], ["O", 0.0083, 0.2047, 0.9486], ["Ga", 0.5463, 0.0756, 0.5823], ["Zr", 0.5866, 0.8718, 0.5211], ["N", 0.499, 0.1, 0.6377], ["N", 0.2404, 0.2349, 0.4813], ["Ga", 0.6025, 0.7366, 0.9139], ["Ga", 0.2648, 0.4842, 0.6083], ["Ga", 0.6494, 0.926, 0.8567], ["O", 0.0277, 0.9292, 0.8885], ["O", 0.6483, 0.6206, 0.6484], ["N", 0.1713, 0.6507, 0.7454], ["O", 0.671, 0.035, 0.5453], ["N", 0.2349, 0.9406, 0.6246], ["Zr", 0.4445, 0.2709, 0.6554], ["O", 0.391, 0.4062, 0.9855], ["Zr", 0.1018, 0.0889, 0.9106], ["O", 0.5502, 0.7195, 0.7288], ["Ga", 0.0996, 0.9608, 0.6636], ["Zr", 0.8873, 0.2184, 0.64], ["O", 0.2193, 0.9586, 0.7116], ["O", 0.7615, 0.2335, 0.7799], ["N", 0.185, 0.3463, 0.7454], ["Ga", 0.7625, 0.664, 0.5329], ["O", 0.4875, 0.104, 0.9016], ["Zr", 0.3345, 0.2811, 0.537], ["Ga", 0.5239, 0.554, 0.7408], ["O", 0.0678, 0.4039, 0.8726], ["O", 0.3227, 0.1919, 0.6974], ["O", 0.277, 0.1368, 0.7827], ["Ga", 0.2248, 0.5023, 0.7184], ["O", 0.0266, 0.1382, 0.7564], ["N", 0.1586, 0.1204, 0.5586], ["Ga", 0.4003, 0.9594, 0.9195], ["O", 0.3205, 0.2688, 0.8454], ["O", 0.0183, 0.3298, 0.6086], ["Zr", 0.3543, 0.7938, 0.5875], ["O", 0.5877, 0.0777, 0.8229], ["O", 0.7732, 0.552, 0.8158], ["O", 0.9251, 0.6678, 0.5272], ["O", 0.57, 0.401, 0.6341], ["O", 0.4865, 0.308, 0.783], ["Ga", 0.5224, 0.864, 0.7656], ["Ga", 0.0302, 0.7166, 0.719], ["Zr", 0.6667, 0.0595, 0.6814], ["O", 0.5176, 0.6816, 0.9594], ["O", 0.6994, 0.0702, 0.9622], ["O", 0.8208, 0.1882, 0.6975], ["O", 0.9954, 0.8347, 0.6799], ["O", 0.0419, 0.7227, 0.9564], ["O", 0.9539, 0.5604, 0.7015], ["O", 0.1752, 0.5081, 0.6608], ["Ga", 0.5566, 0.5511, 0.6043], ["O", 0.5789, 0.2264, 0.7038], ["O", 0.8812, 0.3714, 0.444], ["O", 0.9673, 0.4288, 0.7977], ["N", 0.6843, 0.4689, 0.7311], ["O", 0.124, 0.9184, 0.8017], ["O", 0.2016, 0.7099, 0.4732], ["O", 0.9755, 0.9442, 0.6023], ["Ga", 0.4895, 0.5684, 0.5158], ["O", 0.4001, 0.4629, 0.7142], ["Zr", 0.9975, 0.5092, 0.6343], ["O", 0.9231, 0.6018, 0.8902], ["N", 0.392, 0.9163, 0.7985], ["Ga", 0.3487, 0.2718, 0.7501], ["O", 0.4547, 0.9376, 0.5644], ["O", 0.7251, 0.7979, 0.5675], ["O", 0.1796, 0.7979, 0.5557], ["N", 0.3017, 0.311, 0.6073], ["Zr", 0.6473, 0.182, 0.9158], ["O", 0.8348, 0.4022, 0.6477], ["O", 0.524, 0.9616, 0.7148], ["N", 0.8719, 0.8734, 0.9738], ["O", 0.5896, 0.5994, 0.8801], ["O", 0.868, 0.3689, 0.9846], ["Zr", 0.8624, 0.5334, 0.759], ["Zr", 0.1498, 0.3269, 0.8152], ["Zr", 0.1818, 0.5431, 0.893], ["Zr", 0.5274, 0.4677, 0.932], ["O", 0.7851, 0.2882, 0.8699], ["O", 0.6354, 0.5539, 0.5518], ["Ga", 0.6951, 0.4656, 0.671], ["Zr", 0.3717, 0.9701, 0.6688], ["O", 0.5488, 0.545, 0.4641], ["Zr", 0.4255, 0.4259, 0.84], ["O", 0.7731, 0.9786, 0.7324], ["O", 0.3668, 0.5036, 0.8971], ["N", 0.3793, 0.8909, 0.9743], ["N", 0.0691, 0.1418, 0.6613], ["Ga", 0.6136, 0.1326, 0.4993], ["O", 0.7463, 0.8016, 0.8937], ["O", 0.751, 0.1099, 0.6252], ["O", 0.2015, 0.0538, 0.9613], ["O", 0.3895, 0.3745, 0.4402], ["O", 0.0248, 0.029, 0.4758], ["O", 0.8649, 0.0168, 0.805], ["O", 0.8946, 0.7272, 0.7605], ["Ga", 0.131, 0.9529, 0.5759], ["O", 0.7013, 0.7449, 0.4825], ["O", 0.9064, 0.6547, 0.6166], ["O", 0.4604, 0.7284, 0.5326], ["Ga", 0.8585, 0.1201, 0.7489], ["Zr", 0.0984, 0.637, 0.521], ["O", 0.1285, 0.5432, 0.579], ["Ga", 0.5803, 0.7669, 0.6722], ["O", 0.5095, 0.5619, 0.7993], ["Ga", 0.1214, 0.1346, 0.5017], ["O", 0.7465, 0.0512, 0.8796], ["O", 0.5528, 0.3525, 0.8839], ["Ga", 0.7482, 0.1534, 0.832], ["N", 0.2744, 0.0018, 0.8794], ["Ga", 0.6366, 0.6501, 0.8262], ["Ga", 0.2591, 0.964, 0.767], ["O", 0.0563, 0.5054, 0.4781], ["Ga", 0.1936, 0.6395, 0.8029], ["O", 0.8687, 0.8766, 0.4446], ["Ga", 0.135, 0.2051, 0.7126], ["O", 0.563, 0.2885, 0.9617], ["O", 0.3926, 0.5962, 0.603], ["N", 0.4388, 0.8125, 0.6452], ["N", 0.2496, 0.4853, 0.822], ["O", 0.7092, 0.8746, 0.6582], ["Ga", 0.6324, 0.3078, 0.7511], ["O", 0.3686, 0.8655, 0.4424], ["O", 0.0718, 0.1675, 0.8488], ["Zr", 0.4021, 0.0907, 0.8354], ["N", 0.1687, 0.7045, 0.8572], ["Zr", 0.9248, 0.7845, 0.9128], ["Zr", 0.8863, 0.4493, 0.8595], ["Ga", 0.1865, 0.8707, 0.8568], ["O", 0.7077, 0.2443, 0.4755], ["O", 0.6969, 0.5111, 0.9555], ["Ga", 0.0309, 0.0538, 0.8093], ["N", 0.5504, 0.995, 0.4734], ["O", 0.5159, 0.8641, 0.8889], ["O", 0.4969, 0.199, 0.5405], ["N", 0.6582, 0.8189, 0.8064], ["Zr", 0.846, 0.825, 0.6171], ["Ga", 0.801, 0.8653, 0.7753], ["O", 0.1961, 0.5239, 0.9557], ["O", 0.3753, 0.4536, 0.5317], ["Ga", 0.1503, 0.2143, 0.6099]]}, "definitions": "The barrier for holes is the channel's valence edge less the insulator's, and that for electrons is the insulator's conduction edge less the channel's. By our own rule, the glass's valence edge passes over one filled level for every 20 anions, which in oxides usually puts it 0.2 to 0.7 eV under the highest, and with nitrogen can put it further. Its conduction edge passes over up to as many empty levels that are spread over fewer than ten atoms.", "run_times": ["r²SCAN and HSE06 on the channel's crystal in our DFT code (8 atoms): 26 s on 16 vCPUs (Intel Xeon).", "melt, quench and vibrations of the glass with PET-MAD, 6 runs (115 atoms): 1,080 to 1,860 s each on 4 vCPUs (Intel Xeon).", "r²SCAN relaxation of the glass in our DFT code, 6 runs (115 atoms): 143 to 589 s each on 16 vCPUs (AMD EPYC, Intel Xeon).", "levels of the glass in our DFT code, once with HSE06 and twice with dielectric-dependent PBE0, 6 runs (115 atoms): 314 to 599 s each on 16 vCPUs (AMD EPYC, Intel Xeon).", "melt and quench of the insulator on the channel with PET-MAD, 10 runs (230 atoms): 1,176 to 1,352 s each on 16 vCPUs (AMD EPYC, Intel Xeon).", "r²SCAN relaxation of the stack in our DFT code, 10 runs (230 atoms): 109 to 415 s each on 16 vCPUs (AMD EPYC, Intel Xeon)."]}